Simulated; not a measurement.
{"formula": "Mg3GaSn2", "space_group": "C2/c", "property": "orbital make-up of the electronic states", "method": {"name": "r²SCAN, with Löwdin's projections of the states", "program": "our DFT code", "known_error": "In our tests on 61 crystals, our DFT code and VASP agreed within 0.05 eV on a centre and 1 point on a share nine times in ten, but another choice of orbitals often changes a share by 10 to 60% of itself, and typically moves a centre by 0.1 eV, or by 0.3 for an early metal's d and 0.7 for a metal's p."}, "notes": ["Our DFT code projects the states on free atoms' orbitals, made orthogonal by Löwdin's method, and our own script averages over energy, so counts and shares are approximate.", "A shell's centre is the mean energy of the middle 80% of its filled states, over all its element's atoms, and its marks are the means around their 10% and 90% points. Its count includes its share of the bonds, so a formally empty shell has one too.", "Energies are from the Fermi level, and states are counted down to −17 eV. A shell may have gaps between its marks, so its centre is a mean and needn't be a level. Weight in a distant band can pull a mark far out, and the centre too.", "Densities of states are of both spins, and are converged to about 5%, except beside narrow peaks and in dips. Those at the Fermi level are averaged over about 0.1 eV, so beside a steep edge they take in its tail.", "The rest of the states lies in shells that aren't named, such as most elements' outer s, or in no orbital, as between the atoms. Most metals' empty p shells aren't projected on, so their neighbours' counts and shares take in part of that weight.", "These states are calculated without spin–orbit coupling, which would split Sn 5p.", "The remaining notes are on the crystal's structure and ground state.", "r²SCAN puts grey tin, the reference for Sn, about 0.1 eV per atom too far below white tin, the metal (against the real difference in Mehl et al., arXiv:2010.07168). So a metal's formation energy can be about 0.1 eV too high for each Sn atom, as our fit to measured intermetallics also finds, with a wide scatter. That changes its energy above the hull only where elemental Sn is a competing phase."], "values": {"filled_shells": {"Ga 4s": {"electrons_per_atom": 1.6, "centre_eV": -5.71, "lower_mark_eV": -8.8, "upper_mark_eV": -1.6}, "Ga 4p": {"electrons_per_atom": 2.6, "centre_eV": -2.99, "lower_mark_eV": -7.4, "upper_mark_eV": -0.6}, "Sn 5s": {"electrons_per_atom": 1.7, "centre_eV": -7.14, "lower_mark_eV": -9.7, "upper_mark_eV": -2.2}, "Sn 5p": {"electrons_per_atom": 3.3, "centre_eV": -2.97, "lower_mark_eV": -6.7, "upper_mark_eV": -0.6}}, "states_at_the_fermi_level_per_eV_per_atom": 0.37, "mean_states_per_eV_per_atom_in_ranges_from_the_fermi_level": {"−1.5 to 0 eV": 0.39, "−0.3 to 0 eV": 0.38, "0 to 0.3 eV": 0.38, "0 to 1.5 eV": 0.38}, "shares_at_the_fermi_level_percent": {"Sn 5p": 43, "Ga 4p": 20, "Sn 5s": 7, "Ga 4s": 5, "the rest": 25}, "states_at_the_fermi_level_per_eV_per_atom_of_its_element": {"Ga 4s": 0.11, "Ga 4p": 0.45, "Sn 5s": 0.073, "Sn 5p": 0.48}}, "structure": {"cell": {"a": 15.316, "b": 6.082, "c": 5.711, "beta": 96.64}, "sites": [["Mg", "4e", 0, 0.1295, 0.25], ["Mg", "8f", 0.1629, 0.3766, 0.0868], ["Ga", "4e", 0, 0.6103, 0.25], ["Sn", "8f", 0.1606, 0.1307, 0.6083]], "relaxed_in": "r²SCAN", "starting_structure": "a calculated one from the Alexandria database"}, "ground_state": {"method": "r²SCAN", "program": "our DFT code", "energy_above_hull_meV_per_atom": 137, "magnetic_order": "none"}, "notes_on_the_results": {"notes": ["Within 1.5 eV of the Fermi level the density of states, per eV and atom and averaged over about 0.1 eV, is highest (0.43) at the upper end of that range. Within 1.5 eV of the Fermi level it is lowest (0.33) at +0.35 eV."]}, "run_times": {"this_property": ["Our DFT code, r²SCAN single point with density of states (12 atoms, 294 k-points, 12×12×12 k-mesh for the density of states): 1.8 min on 16 vCPUs (Intel Xeon)."]}}